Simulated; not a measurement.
{"formula": "La6Bi3As2Se", "space_group": "C2/m", "property": "plasma frequency and Fermi velocity", "method": {"name": "r²SCAN+rVV10", "program": "The DFT code and BoltzTraP2 26.3.1", "known_error": "In our tests on 28 metals, its plasma frequencies missed the measured ones by 13% in the median and were mostly too high, most of all in the magnets Fe and FeSn, at 1.7 and 2.6 times the measured."}, "notes": ["BoltzTraP2 interpolated the bands from 168 irreducible k-points. The sums over the Fermi surface are at 300 K, without spin–orbit coupling. The plasma frequency is Drude's, unscreened. All electrons are taken to have one mean free path λ, which isn't calculated. Correlations that make electrons heavier are left out."], "values": {"plasma_frequency_eV": 2.56, "rms_fermi_velocity_1e5_m_per_s": 5.84, "resistivity_times_mean_free_path_1e-16_ohm_m2": 44.9, "lowest_plasma_frequency_eV": 2.24, "highest_plasma_frequency_eV": 2.8, "resistivity_times_mean_free_path_along_best_axis_1e-16_ohm_m2": 38.5, "resistivity_times_mean_free_path_along_worst_axis_1e-16_ohm_m2": 56.7}, "structure": {"cell": {"a": 19.687, "b": 4.505, "c": 9.042, "beta": 103.49}, "sites": [["La", "4i", 0.1652, 0, 0.5962], ["La", "4i", 0.1712, 0, 0.073], ["La", "4i", 0.4948, 0, 0.2544], ["Bi", "2a", 0, 0, 0], ["Bi", "4i", 0.3349, 0, 0.6662], ["As", "4i", 0.3339, 0, 0.1678], ["Se", "2c", 0, 0, 0.5]], "relaxed_in": "r²SCAN+rVV10", "starting_structure": "a calculated one from the Alexandria database"}, "ground_state": {"method": "r²SCAN+rVV10", "program": "dft", "energy_above_hull_meV_per_atom": 34, "magnetic_order": "none"}, "notes_on_the_results": {"notes": ["The plasma frequency is 2.80 eV along b, 2.60 at 2° from the normal to the ab plane and 2.24 at 2° from a, with a root mean square of 2.56. On their own k-mesh, these sums have 0.24 states per eV and atom at the Fermi level.", "The resistivity times λ is 38.5 × 10⁻¹⁶ Ω m² along b, 43.0 at 6° from the normal to the ab plane and 56.7 at 6° from a, with a harmonic mean of 44.9."]}, "run_times": {"this_property": ["r²SCAN+rVV10 single point with band energies, 3 runs (12 atoms, 135 k-points): from 17 s (bands at 58 k-points) to 49 s (bands at 168 k-points) on 16 vCPUs, summing to 1.8 min.", "BoltzTraP2, band interpolation and Boltzmann transport, 2 runs (12 atoms, 4 bands): 3 s (58 irreducible k-points) and 3 s (168 irreducible k-points) on 4 vCPUs (AMD EPYC).", "Together these used 28 vCPU-minutes."]}}